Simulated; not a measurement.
{"formula": "Cs2UNp2Se6", "space_group": "C2/m", "property": "magnetic ordering temperature, exchange couplings and magnons", "method": {"name": "r²SCAN linear response, with a classical Monte Carlo", "program": "The DFT code and UppASD 6.0.2", "known_error": "Our tests had too few crystals with such spins to give its error."}, "notes": ["These values belong to the calculated collinear order, which may well not be the real one, and another order would have others.", "Because of the f moments of Np and U, none of the figures below is given as a value.", "The spins are turned slightly, with all the electrons free to relax, and the energy is mapped on E = −Σ J e·e over pairs of unit vectors, so a positive J favours parallel spins.", "The response is on a k-mesh of 40 points, with 232 empty bands and a smearing of 0.05 eV.", "The Curie–Weiss temperature is much rougher than an ordering temperature, and can have the wrong sign where couplings compete.", "The remaining notes are on the crystal's structure and ground state.", "A partly filled 5f shell has several states in r²SCAN, and a calculation can end in one that is up to 0.1 eV per atom above the lowest, with another gap and another ranking of the magnetic orders.", "The ground state's moments on uranium and neptunium are the spins alone, without the orbital moments that spin–orbit coupling brings. The real moments on uranium and neptunium, and their order, may be quite different, or they may vanish.", "r²SCAN puts the filled 5f levels of uranium and neptunium too high and the empty ones too low, so the real gap may be much wider than r²SCAN's.", "r²SCAN+rVV10 can choose the wrong magnetic order, or give one to a crystal that really has none."], "caution": "Some of these results are doubtful; see the notes after them.", "structure": {"cell": {"a": 7.392, "b": 12.744, "c": 8.792, "beta": 106.38}, "sites": [["Cs", "4g", 0, 0.1689, 0], ["U", "2c", 0, 0, 0.5], ["Np", "4h", 0, 0.3336, 0.5], ["Se", "4i", 0.2625, 0, 0.3154], ["Se", "8j", 0.2261, 0.1624, 0.6852]], "relaxed_in": "r²SCAN+rVV10", "starting_structure": "a calculated one from the Alexandria database"}, "values": {"neel_temperature_K": null}, "ground_state": {"method": "r²SCAN+rVV10", "program": "dft", "energy_above_hull_meV_per_atom": 0, "magnetic_order": "antiferromagnetic"}, "notes_on_the_results": {"notes": ["In this calculation it is an insulator. Its spins are U 2.09 and Np 3.90 μB, with what they induce around them. Spin–orbit coupling is left out, and the functional describes the f moments of Np and U badly, so what follows may be far from the truth.", "The chief couplings in meV, each with the first atom's number of such neighbours and how their spins lie: Np–Np +3.2 (1 at 4.24 Å, opposed), +5.1 (1 at 4.27 Å, parallel), +2.4 (1 at 4.27 Å, opposed); U–Np +14.2 (2 at 4.26 Å, parallel), +6.4 (4 at 4.26 Å, opposed).", "All of one atom's couplings add up to: U +4.68, Np +4.11 meV. In such a sum each counts as positive where it favours this order. The model fades them out between 7 and 14 Å, and each sum is of the faded ones, though the chief couplings are given whole. Couplings that aren't listed change these sums markedly. Pairs that the crystal's symmetry relates have different couplings in this order, which no Heisenberg model on a rigid lattice would give. One cause may be that the order strains the cell, so that the pairs' lengths differ from those listed by up to 0.02 Å. The couplings are therefore averaged, and then add up to: U −10.6, Np −6.88 meV. In the model, parallel spins lie 26 meV per spin below this order, with the structure held.", "Cooled in UppASD, the model ends in another collinear order, 26 meV per spin below this order. In that state the U–Np pairs at 4.26 Å that are opposed in this order have a mean cosine of +1.00, and the Np–Np pairs at 4.27 Å that are opposed in this order have a mean cosine of +1.00. That is for the averaged couplings. With those that were calculated, a small turn lowers this order's energy markedly, so a canted state or another order may lie lower.", "In a classical Monte Carlo (UppASD) the cooled state orders at 81 K, against 174 K in mean field. That state isn't the collinear order that was calculated. Couplings from small turns may not hold so far from the calculated order, so they suggest only that turning some spins would lower it. In one direction its order has next to no stiffness, since its layers or chains are hardly coupled or since couplings cancel, and a lone layer or chain of such spins never quite orders. So the Monte Carlo's figure is only an estimate: the temperature at which the order spreads across the finite sample that was simulated, or across one of its layers. Whether and where the real crystal orders would depend on its anisotropy and on quantum fluctuations, which are left out. The Curie–Weiss temperature is +137 K for these classical spins.", "With the same couplings, quantum spins that all had one S would have mean-field and Curie–Weiss temperatures (S + 1)/S times as large as these classical ones. But the model's moments differ in size, and if the real spins do too, no such factor holds.", "The remaining notes are on the crystal's structure and ground state.", "In its magnetic order, a distortion strains the crystal by up to 0.4%, which is averaged out in the structure that is given.", "The ground state's band edges weren't searched for again with spin–orbit coupling, so its gap with that may be too wide."]}, "run_times": {"this_property": ["r²SCAN single point (22 atoms, 24 k-points, spin-polarised, light settings): 7.1 min on 16 vCPUs (Intel Xeon).", "r²SCAN single point with exchange couplings (22 atoms, 40 k-points, spin-polarised): 30 min on 32 vCPUs (Intel Xeon).", "UppASD, classical Heisenberg Monte Carlo temperature scan with the model's ground state (6 spins and 270 couplings per cell, supercells of some thousands of spins): 73 s on 16 vCPUs (AMD EPYC).", "Together these used 18 vCPU-hours."]}}